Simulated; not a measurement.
{"formula": "LiGeVTe3", "space_group": "P2_1/m", "property": "effective masses", "method": {"name": "r²SCAN+rVV10 without spin–orbit coupling or phonons, as the bare bands' conductivity masses, averaged over each edge's carriers at 300 K", "program": "The DFT code and BoltzTraP2 26.3.1"}, "notes": ["The layers lie in the ab plane.", "A carrier's mass is the harmonic mean over directions.", "The distance to the next band is the least at one k-point, among the states within 0.1 eV of the edge.", "Spin–orbit coupling on its heavy atoms can change the masses markedly.", "The moments are held in their order, which a real crystal may have lost at 300 K. Another order, even of nearly the same energy, can halve or double a heavy mass.", "Values are capped at 50 mₑ. A heavier mass is only rough, and the interpolation's noise can make it far too light.", "The remaining notes are on the crystal's structure and ground state.", "r²SCAN+rVV10 can choose the wrong magnetic order, or give one to a crystal that really has none."], "caution": "Some of these results are doubtful; see the notes after them.", "values": {"electron_mass_mₑ": 10, "electron_masses_by_direction_mₑ": {"along b": 4.2, "at 14° from the normal to the ab plane": 25, "at 14° from a": "over 50"}, "electron_mass_within_layers_mₑ": 7.7, "electron_density_of_states_mass_mₑ": 9.4, "effective_density_of_conduction_states_at_300_K_per_cm3": 7.2e+20, "distance_to_the_next_conduction_band_of_its_spin_eV": 0.0, "hole_mass_mₑ": 1.6, "hole_masses_by_direction_mₑ": {"along b": 0.89, "at 2° from the normal to the ab plane": 1.9, "at 2° from a": 3.5}, "hole_mass_within_layers_mₑ": 1.4, "hole_density_of_states_mass_mₑ": 3.2, "effective_density_of_valence_states_at_300_K_per_cm3": 1.5e+20, "distance_to_the_next_valence_band_of_its_spin_eV": 0.0}, "structure": {"cell": {"a": 6.827, "b": 4.037, "c": 11.194, "beta": 100.08}, "sites": [["Li", "2e", 0.0588, 0.25, 0.1726], ["Ge", "2e", 0.3856, 0.25, 0.5514], ["V", "2e", 0.5366, 0.25, 0.1293], ["Te", "2e", 0.2317, 0.25, 0.9427], ["Te", "2e", 0.6541, 0.25, 0.7577], ["Te", "2e", 0.8183, 0.25, 0.3587]], "relaxed_in": "r²SCAN+rVV10", "starting_structure": "a calculated one from the Open Quantum Materials Database"}, "ground_state": {"method": "r²SCAN+rVV10", "program": "dft", "energy_above_hull_meV_per_atom": 62, "magnetic_order": "antiferromagnetic", "kind_of_order_is_decided_in_this_method": false}, "notes_on_the_results": {"notes": ["Electrons: 4.15 mₑ along b, 25.3 at 14° from the normal to the ab plane and 57 at 14° from a, with a harmonic mean of 10.1. Within the layers the mass runs from 4.15 mₑ along b to 54 along a, with a harmonic mean of 7.70, or 7.66 with the heavier counted as 50. Their density-of-states mass, with all bands and valleys, is 9.36 mₑ. At the edge's own wavevector, the next band of its spin lies 0.06 eV higher. Among the states within 0.1 eV of the edge, that vertical distance falls to zero.", "The gap of these bands, 0.27 eV, is well under HSE06's, 0.51, but HSE06 can overstate the gaps of such compounds, so either may be the nearer.", "The real crystal may be a metal, without these band edges.", "The magnetic cell is twice as large as the crystal's primitive cell. That folds the bands, so the next band can be the same one, brought from another wavevector.", "The remaining notes are on the crystal's structure and ground state.", "The magnetic order is undecided, since the lowest states are too close to rank with confidence.", "The gap depends on the order: in r²SCAN+rVV10 and on the same k-points, another state, with a net moment of 2.0 μB per formula unit, has a gap that is 0.12 eV narrower.", "The ground state's band edges weren't searched for again with spin–orbit coupling, so its gap with that may be too wide.", "Calculated moments can open a gap as narrow as this crystal's in one that is really a metal, as r²SCAN's do in TaSe₂, though a real gap may also be wider."], "on_the_method": {"known_error": "We have no test on magnets or on bands as narrow as its electrons', whose masses depend strongly on the functional, and whose real carriers often hop as small polarons."}}, "run_times": {"this_property": ["r²SCAN+rVV10 single point with band energies, 7 runs (24 atoms, 72 k-points, spin-polarised): from 42 s (bands at 2 k-points) to 5.6 min (bands at 320 k-points) on 16 vCPUs (Intel Xeon), summing to 21 min.", "BoltzTraP2, band interpolation and Boltzmann transport (24 atoms, 16 bands, 741 irreducible k-points): 26 s on 4 vCPUs (AMD EPYC).", "Together these used 5.7 vCPU-hours."]}}